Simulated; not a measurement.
{"formula": "CaRh2O4", "space_group": "Pnma", "property": "Seebeck coefficient against doping and temperature", "of": {"carriers": "holes"}, "method": {"name": "Boltzmann equation at a constant relaxation time, on r²SCAN's bands with spin–orbit coupling", "program": "The DFT code and BoltzTraP2 26.3.1", "known_error": "In our only tests with gaps over 1 eV in r²SCAN, on three oxides and TiCoSb, whose gaps reach 2.2 eV, it fell short of all 14 measured coefficients, typically by a third. Our checks add no k-points between the lines that a note describes, so a value can occasionally be off by several times what they show, above all where many bands cross near an edge, as in a supercell."}, "notes": ["Each mass is that of one parabolic band with as many holes and the same conductivity or Seebeck coefficient. Those are of the holes alone, and count the undoped crystal's own among them.", "The values without an axis are for grains of all orientations side by side.", "While one sign of carrier conducts, the coefficient depends on how the relaxation time changes with energy, and not on its length. The second set of values has scattering in proportion to the density of states, which in doped crystals missed measurements by more, nearly always falling short, and sometimes had the wrong sign.", "Doping only moves the Fermi level in the static crystal's bands, which is crude at 10²¹ per cm³. Phonon drag and polarons are left out, and whether the crystal can be so doped or so heated isn't calculated.", "The remaining notes are on the crystal's structure and ground state.", "In our tests on compounds of Rh, Ir, Pd, Pt or Au with oxygen or a halogen, the gap in r²SCAN was typically 30 to 50% narrower than HSE06's, which may itself be too wide."], "caution": "Some of these results are doubtful; see the notes after them.", "structure": {"cell": {"a": 9.027, "b": 3.116, "c": 10.775}, "sites": [["Ca", "4c", 0.2348, 0.25, 0.161], ["Rh", "4c", 0.0529, 0.25, 0.3838], ["Rh", "4c", 0.0911, 0.25, 0.9019], ["O", "4c", 0.0878, 0.25, 0.5733], ["O", "4c", 0.307, 0.25, 0.8323], ["O", "4c", 0.3818, 0.25, 0.5275], ["O", "4c", 0.4597, 0.25, 0.2888]], "relaxed_in": "r²SCAN", "starting_structure": "a measured one from the Crystallography Open Database"}, "values": {"net_doping_per_cm3": [1e+18, 1e+19, 1e+20, 1e+21], "seebeck_coefficient_microvolt_per_K": {"300 K": [758, 560, 362, 178], "600 K": [834, 636, 437, 241], "900 K": [-136, 628, 462, 263]}, "seebeck_coefficient_with_scattering_by_density_of_states_microvolt_per_K": {"300 K": [702, 504, 307, 120], "600 K": [788, 597, 399, 206], "900 K": [-695, 296, 438, 246]}, "seebeck_coefficient_by_axis_microvolt_per_K": {"a": {"300 K": [791, 592, 397, 220], "600 K": [850, 652, 453, 254], "900 K": [-332, 612, 464, 264]}, "b": {"300 K": [755, 557, 359, 168], "600 K": [825, 627, 429, 232], "900 K": [40, 634, 457, 258]}, "c": {"300 K": [743, 545, 349, 174], "600 K": [840, 642, 444, 250], "900 K": [-206, 630, 470, 271]}}, "conductivity_over_relaxation_time_1e18_per_ohm_m_s": {"300 K": [0.003, 0.03, 0.3, 2.6], "600 K": [0.0019, 0.019, 0.19, 1.8], "900 K": [0.0039, 0.014, 0.14, 1.3]}, "conductivity_over_relaxation_time_by_axis_1e18_per_ohm_m_s": {"a": {"300 K": [0.0014, 0.014, 0.14, 1.3], "600 K": [0.0011, 0.011, 0.11, 1.1], "900 K": [0.0032, 0.0088, 0.085, 0.82]}, "b": {"300 K": [0.0053, 0.053, 0.52, 4.6], "600 K": [0.0032, 0.032, 0.31, 2.9], "900 K": [0.0049, 0.023, 0.22, 2.1]}, "c": {"300 K": [0.0023, 0.023, 0.22, 1.8], "600 K": [0.0014, 0.014, 0.14, 1.3], "900 K": [0.0034, 0.011, 0.11, 1.0]}}, "undoped_seebeck_coefficient_microvolt_per_K": {"600 K": -884, "900 K": -614}, "undoped_seebeck_coefficient_with_scattering_by_density_of_states_microvolt_per_K": {"600 K": -1023, "900 K": -684}, "undoped_seebeck_coefficient_by_axis_microvolt_per_K": {"a": {"600 K": -976, "900 K": -680}, "b": {"600 K": -740, "900 K": -545}, "c": {"600 K": -935, "900 K": -629}}, "undoped_conductivity_over_relaxation_time_1e18_per_ohm_m_s": {"600 K": 7.4e-05, "900 K": 0.006}, "undoped_conductivity_over_relaxation_time_by_axis_1e18_per_ohm_m_s": {"a": {"600 K": 7.4e-05, "900 K": 0.0058}, "b": {"600 K": 7.4e-05, "900 K": 0.0066}, "c": {"600 K": 7.5e-05, "900 K": 0.0057}}, "undoped_carriers_of_each_sign_per_cm3": {"600 K": 3900000000000000.0, "900 K": 4.9e+17}, "fermi_level_below_the_valence_band_top_eV": {"300 K": [-0.17, -0.11, -0.05, 0.02], "600 K": [-0.4, -0.29, -0.17, -0.04], "900 K": [-0.64, -0.47, -0.3, -0.11]}, "conductivity_mass_in_electron_masses": {"300 K": [9.4, 9.4, 9.5, 11], "600 K": [15, 15, 15, 16], "900 K": [20, 20, 20, 21]}, "seebeck_mass_in_electron_masses": {"300 K": [7.7, 7.7, 7.8, 7.9], "600 K": [7.0, 7.0, 7.0, 6.8], "900 K": [5.6, 5.6, 5.6, 5.4]}, "highest_power_factor_over_relaxation_time_1e10_W_per_m_K2_s": {"300 K": 8.2, "600 K": 10, "900 K": 9.2}, "doping_at_that_power_factor_per_cm3": {"300 K": 1e+21, "600 K": 1e+21, "900 K": 1e+21}, "seebeck_coefficient_at_that_power_factor_microvolt_per_K": {"300 K": 178, "600 K": 241, "900 K": 263}, "gap_of_these_bands_eV": 1.23}, "ground_state": {"method": "r²SCAN", "program": "dft", "energy_above_hull_meV_per_atom": 0, "magnetic_order": "none"}, "notes_on_the_results": {"notes": ["The undoped crystal's own electrons and holes change the coefficient by 10 μV/K or more up to 10¹⁹ per cm³ at 900 K, and the second set's often at heavier doping and lower temperature too. Those values, of which some even have their sign reversed, hang on the gap, and on giving electrons and holes the same relaxation time. r²SCAN usually makes a gap too narrow. HSE06 gives these bands a gap of 2.76 eV.", "The holes are so heavy that they may hop rather than move in bands, which the calculation assumes.", "The bands have a gap of 1.23 eV, against a gap of 1.22 eV without spin–orbit coupling.", "Within 0.3 eV of their top, the valence bands have maxima at the zone-boundary point k = (0.5, 0, 0) (one valley, shared by 2 bands), at the zone-boundary point k = (0.5, 0, 0.5) (one valley, shared by 2 bands, 0.08 eV lower) and at the zone-boundary point k = (0.5, 0.5, 0) (one valley, shared by 2 bands, 0.21 eV lower). Here k is in the reciprocal axes of the conventional cell. Valleys with a barrier of under 15 meV between them count as one. Where two bands cross, the interpolation can make the crossing look like a valley.", "The sums count the calculated bands' states within 1.2 eV of the band edges, with BoltzTraP2's limit on the Fermi function's argument (fd._FD_XMAX) set to 60. For the second set, our script finds the mean squared velocity at each energy in bins of 0.005 meV, on up to eight randomly shifted k-meshes.", "BoltzTraP2 interpolated the bands from 202 k-points that symmetry leaves distinct, and misses further points near the edges by about 2 meV. The crystal's lattice planes lie up to 10.8 Å apart, so each k-point near a band edge was put on a line of 12 across the zone, at right angles to those planes. As a check, the sums were repeated with lines of half as many, and with a Fourier series that is smoother from one line to the next, each time with other random shifts. That changes the given tables of Seebeck coefficients and conductivities by 4% or less, with a coefficient's size taken as at least 86 μV/K and at most 500.", "The undoped values hang on the gap, and the coefficient above all on the assumption that electrons and holes have the same relaxation time. At 600 K they hold only for a perfect crystal, since a real one's defects can outnumber so few carriers. At 300 K so few carriers cross the gap that they aren't given.", "The highest power factor is sought among the dopings of 10¹⁷ to 10²¹ per cm³ that give the coefficient the carriers' own sign, and leave the Fermi level within 0.5 eV of the gap. At 300, 600 and 900 K it is still rising at one of those limits."]}, "run_times": {"this_property": ["r²SCAN+SOC single point with band energies, 3 runs (28 atoms, 40 k-points): from 22 s (bands at 4 k-points) to 3.3 min (bands at 67 k-points) on 16 vCPUs (Intel Xeon), summing to 4.4 min.", "r²SCAN+SOC single point with band energies (28 atoms, 40 k-points, bands at 135 k-points): 4.4 min on 16 vCPUs (Intel Xeon).", "BoltzTraP2, band interpolation and Boltzmann transport, 3 runs (28 atoms, 27 bands): from 20 s to 24 s (both of those: 202 irreducible k-points) on 4 vCPUs (AMD EPYC), summing to 66 s.", "BoltzTraP2, band interpolation and search for valleys (28 atoms, 27 bands, 73 irreducible k-points): 2 s on 4 vCPUs (AMD EPYC).", "Together these used 2.4 vCPU-hours."]}}